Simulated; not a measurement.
{"formula": "LaAg3Al2", "space_group": "P6/mmm", "property": "surface energy and work function", "of": {"face": "(0 0 0 1)", "termination": "half a plane of Ag, with LaAl2 at 2.12 Å beneath it as cut"}, "method": {"name": "r²SCAN on a slab", "program": "dft", "known_error": "In our r²SCAN tests, work functions were 0.2 eV too low on average and up to 0.7 (37 faces of 16 crystals), and five elements' mean surface energies within 21% of measurement; compounds' are untested."}, "notes": ["The surface stress is rough: in our test on one face of a metal, it went from 0.8 to 1.9 N/m with the mesh and the thickness.", "The cut leaves half of one plane on each side, and a face that ends in a whole plane can have very different values.", "The cut breaks 20.9 Ag–Al (2.69 Å), 20.9 La–Ag (3.57 Å), 14.0 Ag–Ag (2.88 Å) and 3.5 La–La (4.24 Å) bonds per nm², for the two new faces together.", "The slab is bare and stoichiometric. A learned potential (PET-OMat) chose its cut and starting positions, from which r²SCAN relaxed it. A reconstruction may have been missed, and no other thickness was tried.", "The remaining notes are on the crystal's structure and ground state.", "A real form can lie above another if it is made at high pressure or temperature. DFT can also misrank two forms, as r²SCAN puts rutile above anatase, and hcp Co above bcc."], "structure": {"cell": {"a": 5.754, "c": 4.239}, "sites": [["La", "1a", 0, 0, 0], ["Ag", "3g", 0.5, 0, 0.5], ["Al", "2c", "1/3", "2/3", 0]], "relaxed_in": "r²SCAN", "starting_structure": "a calculated one from the Materials Project", "slab": {"atoms": 48, "thickness_A": 17.0, "surface_cell": {"a": 5.75, "b": 9.97, "gamma": 90.0}}}, "values": {"surface_energy_J_per_m2": 1.24, "work_function_eV": 3.77, "tensile_surface_stress_averaged_over_directions_N_per_m": -0.1, "outer_atoms_move_out_from_slab_middle_A": {"Ag": -0.4}}, "ground_state": {"method": "r²SCAN", "program": "dft", "energy_above_hull_meV_per_atom": 85, "magnetic_order": "none"}, "notes_on_the_results": {"notes": ["Another cut of this face gives 1.14 J/m², as the mean of its two sides.", "The remaining notes are on the crystal's structure and ground state.", "The crystal lies 85 meV per atom above another structure of this formula, one from the Materials Project in space group Cmmm."]}, "run_times": {"this_property": ["The learned potential PET-OMat, first guess at the structure, which DFT may not use (6 atoms): 10 s on 4 vCPUs (AMD EPYC).", "The learned potential PET-OMat, screening and relaxations of candidate slabs, 3 runs (at most 112 atoms): from 31 s (1 face) to 4.1 min (12 faces) on 16 vCPUs, summing to 5.4 min.", "r²SCAN relaxation in a fixed cell, 7 runs (cell with vacuum): from 20 s (24 atoms, 49 k-points, 6 steps) to 2.8 min (60 atoms, 18 k-points, 5 steps) on 16 vCPUs (AMD EPYC), summing to 8.9 min.", "r²SCAN single point, 10 runs: from 17 s (24 atoms, 100 k-points, cell with vacuum) to 2.2 min (60 atoms, 32 k-points, cell with vacuum) on 16 vCPUs (AMD EPYC), summing to 9.3 min.", "r²SCAN single point, 3 runs (6 atoms): from 17 s (1,600 k-points) to 47 s (1,792 k-points) on 4 vCPUs (AMD EPYC), summing to 1.8 min.", "Together these used 6.4 vCPU-hours.", "These runs were for 7 cuts of its faces together."]}}